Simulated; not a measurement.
{"material": "amorphous SiO₂/largely crystalline HfO₂ with an oxide layer of 50% Sr and 50% Y", "family": "dipole layers between amorphous silica and largely crystalline hafnia", "design": {"dopant": "Sr", "codopant": "Y", "share": 50}, "added_cations_1e14_per_cm2": {"Sr": 3.63, "Y": 3.63}, "method": "Learned potentials made this structure. NEP89 quenched the two films, and PET-MAD relaxed them, and then, with every mass set to 25 u, melted the middle of the stack at 5000 K, held it at 3200 K for 4.5 ps, cooled it to 1400 K in 9 ps and then to 100 K, and relaxed it. r²SCAN at 500 eV (PAW, Γ point, dipole correction) then relaxed it for up to 12 steps, towards 0.12 eV/Å. Atoms tagged 0 stayed where the potentials put them, and those tagged 2 moved as one body. The undoped stacks' and crystalline oxides' values were calculated beforehand in the DFT code, with the same PAW files. A threshold shift is the vacuum step of a blank, which is the same stack with a layer of HfO₂, less this stack's.", "check_against_measurements": "This method missed its check: for six elements, differences between mean shifts were 0.32 V off, where 0.25 was allowed and predicting no change gives 0.44. That supports a large change's direction, and not its size. The other quantities are unchecked. Measured with Sr alone, in other stacks: the most negative of five caps of unknown dose (Kirsch et al., Applied Physics Letters, 2008), whose shifts were 0.25 to 0.6 V in size (Sivasubramani et al., VLSI Symposium 2007). Measured with Y alone, in other stacks: −0.14 V for 0.1 nm of its oxide, and −0.22 V for 0.7 nm (Zheng et al., IEEE Transactions on Electron Devices, 2022).", "limits": "There is no silicon channel, gate metal or fixed charge, and the layer was put at the interface by hand. The potentials have no explicit long-range electrostatics. PET-MAD's energies favour large dipoles more than r²SCAN's do, so it probably exaggerates differences between layers. The slab's free faces can set its gap. The melt's height is fixed by an assumed volume for each oxide, which the added thickness mostly repeats.", "note": "This is one small glass. Its step scatters from glass to glass by 0.6 to 1.2 V, depending on the layer, so only the mean of many is a prediction. A state's shares are as the DFT code divides it among the atoms, and another division would give other shares.", "zero_of_the_shifts": "The blank only adds HfO₂ to HfO₂, which should shift nothing, yet its vacuum step lies 0.26 ± 0.05 V from that of the stack with no layer, for an unknown cause. So the zero of these shifts is unsure by about that much, and those from the blank were mostly more negative than the measured ones.", "threshold_shift_of_all_cells_V": {"mean": -0.611, "standard_error": 0.078, "cells": 128, "mean_from_the_stack_with_no_layer": -0.346}, "r2SCAN": {"vacuum_step_hafnia_less_silica_eV": 0.257, "slab_gap_eV": 3.404, "highest_filled_state_shares": {"O": 0.95, "Si": 0.0, "Hf": 0.05, "Y": 0.0, "Sr": 0.0}, "lowest_empty_state_shares": {"O": 0.62, "Si": 0.15, "Hf": 0.02, "Y": 0.16, "Sr": 0.06}, "threshold_shift_V": -1.85, "largest_force_left_eV_per_angstrom": 0.077, "dopants": {"Sr": {"effective_coordination_number": 5.65, "oxygen_bond_angstrom": 2.551, "share_of_its_oxygens_on_Si": 0.45, "share_of_its_oxygens_on_Hf": 0.7}, "Y": {"effective_coordination_number": 4.72, "oxygen_bond_angstrom": 2.24, "share_of_its_oxygens_on_Si": 0.21, "share_of_its_oxygens_on_Hf": 0.89}}, "Si_O_Si_bridges": 44, "oxygens_on_one_Si": 8, "O_O_bonds": 0}, "structure_from_the_learned_potentials": {"cell_angstrom": [10.5, 10.5, 29.0], "elements": "O O O Si O Si O Si O O O Si Si O Si O Si O O Si O O O Si Si O O O Si Si O Si O Si O Si O Si O Si O O Si O Si O O O O Si O O O O O O O O O O Si O Si O Si O O O O O Si O O O O O Hf O Hf Hf Hf Hf O O O O Hf O O Hf O O Hf O O Hf O O Hf O O O Hf O O O O Hf O Hf Hf O O O Hf O Hf O Hf O Hf O O Hf O O O O O O O O O O Hf Hf O Hf O Hf O O Hf O O O O Y Sr O Sr O Sr Y O O O O Y Y O Sr", "tags": "000101100101110000010110110111000110101010011011010010101100001101010001111121112211212122222212221121112121221222111212111222212112112122122112111111111111111111", "positions_angstrom": [[5.747, 2.725, 7.544], [1.735, 3.892, 5.575], [0.318, 4.396, 7.722], [6.252, 3.118, 9.002], [6.294, 5.914, 7.404], [5.14, 4.236, 11.44], [9.807, 4.984, 10.136], [0.259, 4.372, 6.094], [9.318, 0.576, 5.313], [6.354, 5.228, 12.03], [5.131, 6.697, 5.308], [9.67, 9.609, 10.704], [0.672, 4.944, 9.197], [1.038, 5.832, 11.812], [8.843, 1.992, 5.974], [10.344, 5.91, 5.691], [7.461, 5.685, 8.506], [9.013, 8.357, 5.953], [1.593, 8.544, 7.677], [6.589, 9.23, 10.925], [6.5, 4.325, 5.353], [5.544, 8.912, 9.745], [9.962, 9.632, 12.279], [5.953, 2.95, 5.955], [1.472, 7.994, 9.179], [1.969, 4.081, 16.1], [3.918, 0.04, 8.54], [8.776, 6.465, 12.116], [7.221, 6.521, 11.488], [4.172, 8.942, 8.903], [9.634, 3.344, 5.484], [9.035, 6.769, 6.155], [1.346, 0.962, 8.346], [2.12, 4.566, 11.646], [5.494, 2.769, 12.104], [6.416, 5.857, 5.774], [0.194, 8.573, 9.97], [2.049, 9.017, 6.195], [6.619, 1.835, 9.894], [10.226, 0.905, 8.377], [7.225, 6.469, 9.89], [4.352, 7.884, 7.647], [3.193, 3.701, 6.303], [1.34, 6.397, 9.054], [3.77, 6.226, 19.117], [0.735, 9.336, 5.337], [2.914, 8.424, 9.828], [3.701, 7.763, 18.553], [9.304, 1.963, 7.543], [6.611, 1.624, 11.52], [8.743, 6.346, 7.728], [9.842, 10.011, 7.65], [3.716, 4.925, 11.753], [4.4, 3.028, 5.39], [8.104, 9.307, 10.344], [3.531, 5.275, 6.784], [5.182, 4.032, 9.837], [1.72, 4.036, 10.115], [7.236, 1.981, 5.638], [2.794, 10.474, 6.302], [9.833, 9.723, 6.05], [7.792, 6.409, 5.2], [9.965, 5.328, 11.732], [7.977, 1.928, 12.24], [3.943, 6.858, 6.41], [9.916, 0.642, 9.989], [7.516, 4.09, 8.823], [6.602, 7.935, 11.958], [2.828, 7.73, 5.597], [3.059, 2.506, 7.425], [2.815, 0.906, 7.655], [6.133, 0.072, 11.714], [2.395, 5.604, 19.787], [9.301, 2.72, 20.205], [5.172, 0.164, 19.081], [9.281, 6.992, 16.218], [0.42, 5.607, 23.37], [0.683, 2.031, 14.687], [0.694, 4.173, 14.63], [0.215, 1.226, 19.686], [2.171, 8.271, 22.265], [7.419, 5.608, 23.37], [0.848, 7.71, 17.876], [5.41, 0.439, 16.085], [7.42, 6.86, 21.786], [3.55, 2.501, 17.921], [9.169, 8.271, 22.268], [9.884, 9.467, 15.634], [7.417, 4.136, 21.982], [5.666, 3.02, 22.272], [0.418, 9.386, 21.982], [9.168, 4.46, 23.797], [7.42, 0.355, 23.376], [7.417, 1.609, 21.794], [5.598, 2.871, 20.157], [0.419, 0.354, 23.376], [5.674, 9.708, 23.797], [2.169, 4.458, 23.799], [2.098, 9.264, 18.472], [3.529, 5.291, 17.735], [7.422, 9.388, 21.978], [5.325, 5.816, 19.427], [8.942, 5.247, 17.335], [2.203, 0.379, 19.659], [5.664, 1.652, 23.748], [5.61, 3.36, 15.611], [2.167, 6.9, 23.737], [0.59, 6.678, 19.685], [5.669, 6.903, 23.74], [3.918, 5.607, 23.368], [7.499, 3.23, 19.53], [3.916, 4.134, 21.98], [9.167, 9.706, 23.8], [9.171, 1.65, 23.748], [1.96, 3.842, 18.27], [9.195, 7.62, 19.542], [6.59, 1.887, 16.625], [2.166, 1.648, 23.75], [9.453, 8.619, 17.465], [5.666, 4.462, 23.794], [3.921, 1.589, 19.652], [4.946, 7.119, 15.995], [3.029, 9.624, 16.763], [2.167, 3.017, 22.274], [0.419, 6.859, 21.784], [3.919, 6.86, 21.784], [2.172, 9.705, 23.795], [0.217, 10.229, 18.033], [9.171, 6.901, 23.742], [7.579, 9.328, 17.874], [1.8, 8.192, 20.21], [0.419, 1.607, 21.792], [0.49, 2.356, 17.969], [8.325, 5.08, 19.516], [9.167, 3.019, 22.273], [7.181, 6.751, 19.588], [3.916, 1.608, 21.792], [5.672, 8.271, 22.265], [0.245, 5.15, 18.293], [3.921, 0.355, 23.375], [3.924, 9.387, 21.981], [9.14, 10.493, 20.09], [7.23, 10.234, 19.644], [0.419, 4.134, 21.982], [1.809, 3.538, 12.829], [7.264, 6.499, 17.607], [2.108, 2.885, 20.115], [5.544, 5.248, 16.868], [10.4, 1.69, 12.368], [6.2, 8.444, 20.104], [2.53, 6.863, 16.089], [7.439, 1.473, 18.486], [3.316, 1.716, 15.683], [10.07, 1.185, 16.262], [9.439, 4.248, 15.658], [0.804, 6.273, 14.443], [7.354, 3.822, 17.545], [9.714, 4.155, 12.788], [9.869, 7.829, 14.23], [5.175, 9.017, 17.13], [8.114, 1.671, 15.492], [7.591, 3.551, 13.975]]}, "structure_after_r2SCAN": {"cell_angstrom": [10.5, 10.5, 29.0], "elements": "O O O Si O Si O Si O O O Si Si O Si O Si O O Si O O O Si Si O O O Si Si O Si O Si O Si O Si O Si O O Si O Si O O O O Si O O O O O O O O O O Si O Si O Si O O O O O Si O O O O O Hf O Hf Hf Hf Hf O O O O Hf O O Hf O O Hf O O Hf O O Hf O O O Hf O O O O Hf O Hf Hf O O O Hf O Hf O Hf O Hf O O Hf O O O O O O O O O O Hf Hf O Hf O Hf O O Hf O O O O Y Sr O Sr O Sr Y O O O O Y Y O Sr", "tags": "000101100101110000010110110111000110101010011011010010101100001101010001111121112211212122222212221121112121221222111212111222212112112122122112111111111111111111", "positions_angstrom": [[5.747, 2.725, 7.544], [1.735, 3.892, 5.575], [0.318, 4.396, 7.722], [6.227, 3.145, 9.002], [6.294, 5.914, 7.404], [5.034, 4.274, 11.379], [9.736, 5.118, 10.075], [0.259, 4.372, 6.094], [9.318, 0.576, 5.313], [6.238, 5.289, 11.953], [5.131, 6.697, 5.308], [9.627, 9.648, 10.686], [0.622, 4.982, 9.195], [0.972, 5.893, 11.755], [8.843, 1.992, 5.974], [10.344, 5.91, 5.691], [7.461, 5.685, 8.506], [9.013, 8.357, 5.953], [1.593, 8.544, 7.677], [6.549, 9.281, 10.913], [6.5, 4.325, 5.353], [5.536, 8.937, 9.715], [9.859, 9.707, 12.262], [5.953, 2.95, 5.955], [1.457, 8.01, 9.19], [1.608, 4.398, 15.976], [3.918, 0.04, 8.54], [8.671, 6.579, 12.024], [7.122, 6.576, 11.435], [4.16, 8.943, 8.899], [9.634, 3.344, 5.484], [9.035, 6.769, 6.155], [1.346, 0.962, 8.346], [2.012, 4.596, 11.65], [5.372, 2.808, 12.038], [6.416, 5.857, 5.774], [0.184, 8.615, 9.977], [2.049, 9.017, 6.195], [6.558, 1.853, 9.884], [10.226, 0.905, 8.377], [7.143, 6.513, 9.838], [4.352, 7.884, 7.647], [3.193, 3.701, 6.303], [1.325, 6.419, 9.027], [3.343, 6.591, 18.96], [0.735, 9.336, 5.337], [2.906, 8.427, 9.825], [3.279, 8.128, 18.402], [9.304, 1.963, 7.543], [6.52, 1.672, 11.516], [8.743, 6.346, 7.728], [9.842, 10.011, 7.65], [3.612, 4.951, 11.688], [4.4, 3.028, 5.39], [8.063, 9.339, 10.324], [3.531, 5.275, 6.784], [5.131, 4.074, 9.775], [1.612, 4.039, 10.121], [7.236, 1.981, 5.638], [2.794, 10.474, 6.302], [9.833, 9.723, 6.05], [7.792, 6.409, 5.2], [9.879, 5.462, 11.681], [7.864, 2.015, 12.241], [3.943, 6.858, 6.41], [9.885, 0.666, 9.969], [7.516, 4.09, 8.823], [6.513, 7.984, 11.933], [2.828, 7.73, 5.597], [3.059, 2.506, 7.425], [2.815, 0.906, 7.655], [6.072, 0.109, 11.702], [1.963, 5.966, 19.62], [8.861, 3.081, 20.025], [4.734, 0.544, 18.883], [8.863, 7.319, 16.102], [-0.033, 5.976, 23.199], [0.262, 2.305, 14.64], [0.317, 4.452, 14.563], [-0.215, 1.586, 19.543], [1.718, 8.641, 22.094], [6.966, 5.977, 23.199], [0.435, 8.06, 17.714], [4.946, 0.783, 15.92], [6.968, 7.229, 21.615], [3.146, 2.877, 17.757], [8.716, 8.64, 22.097], [9.453, 9.797, 15.501], [6.965, 4.505, 21.811], [5.214, 3.389, 22.101], [-0.034, 9.756, 21.811], [8.715, 4.829, 23.626], [6.968, 0.725, 23.205], [6.964, 1.978, 21.623], [5.15, 3.233, 19.985], [-0.033, 0.724, 23.205], [5.221, 10.078, 23.626], [1.716, 4.827, 23.629], [1.676, 9.619, 18.318], [3.106, 5.674, 17.571], [6.969, 9.758, 21.808], [4.895, 6.174, 19.273], [8.506, 5.588, 17.208], [1.774, 0.745, 19.486], [5.211, 2.021, 23.577], [5.243, 3.712, 15.419], [1.715, 7.269, 23.567], [0.161, 7.033, 19.526], [5.216, 7.272, 23.569], [3.465, 5.977, 23.197], [7.056, 3.602, 19.384], [3.463, 4.504, 21.809], [8.714, 10.076, 23.629], [8.718, 2.019, 23.577], [1.543, 4.207, 18.131], [8.763, 7.97, 19.331], [6.1, 2.227, 16.517], [1.714, 2.017, 23.58], [9.021, 8.958, 17.355], [5.214, 4.831, 23.623], [3.49, 1.957, 19.492], [4.523, 7.478, 15.826], [2.583, 9.934, 16.583], [1.714, 3.386, 22.104], [-0.034, 7.228, 21.614], [3.467, 7.229, 21.614], [1.719, 10.075, 23.624], [-0.226, 10.566, 17.907], [8.719, 7.27, 23.571], [7.146, 9.688, 17.723], [1.355, 8.553, 20.04], [-0.034, 1.977, 21.622], [0.085, 2.702, 17.816], [7.893, 5.455, 19.352], [8.714, 3.389, 22.103], [6.728, 7.118, 19.423], [3.463, 1.978, 21.622], [5.219, 8.641, 22.095], [-0.182, 5.497, 18.134], [3.469, 0.724, 23.204], [3.471, 9.757, 21.81], [8.703, 10.842, 19.935], [6.793, 10.608, 19.499], [-0.034, 4.504, 21.812], [1.682, 3.627, 12.861], [6.814, 6.845, 17.44], [1.678, 3.254, 19.95], [5.11, 5.602, 16.682], [10.257, 1.812, 12.377], [5.754, 8.813, 19.917], [2.122, 7.254, 15.934], [7.007, 1.842, 18.353], [2.854, 2.041, 15.53], [9.596, 1.493, 16.195], [9.058, 4.547, 15.545], [0.379, 6.53, 14.278], [6.926, 4.17, 17.388], [9.549, 4.262, 12.669], [9.478, 8.137, 14.15], [4.756, 9.365, 16.976], [7.639, 1.94, 15.418], [7.337, 3.742, 13.912]]}, "run_times": ["melt and quench of 2 cells with the learned potential PET-MAD, 64 runs (162 atoms): 1,998 to 7,492 s each on 4 vCPUs (AMD EPYC, Intel Xeon).", "r²SCAN relaxation, 128 runs (162 atoms): 122 to 1,138 s each on 16 vCPUs (AMD EPYC, Intel Xeon).", "HSE06 single point, 4 runs (162 atoms): 464 to 1,174 s each on 16 vCPUs (AMD EPYC, Intel Xeon)."]}